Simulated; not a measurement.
{"formula": "CuAmOSe", "space_group": "P4/nmm", "property": "plasma frequency and Fermi velocity", "method": {"name": "r²SCAN", "program": "The DFT code and BoltzTraP2 26.3.1", "known_error": "In our tests on 28 metals, its plasma frequencies missed the measured ones by 13% in the median and were mostly too high, most of all in the magnets Fe and FeSn, at 1.7 and 2.6 times the measured."}, "notes": ["BoltzTraP2 interpolated the bands from 936 irreducible k-points. The sums over the Fermi surface are at 300 K, without spin–orbit coupling. The plasma frequency is Drude's, unscreened. All electrons are taken to have one mean free path λ, which isn't calculated. Correlations that make electrons heavier are left out.", "In reality an actinide's 5f bands are much changed by spin–orbit coupling and by correlation, which are left out, so these figures are only a rough guide wherever those bands reach the Fermi level.", "These are the figures of the magnetic order that is given, and can change much with that order.", "The remaining notes are on the crystal's structure and ground state.", "Nearly all the compounds of Am from which the hull is built are copies of like elements' compounds, so a missing competing phase is likelier than usual.", "A partly filled 5f shell has several states in r²SCAN, and a calculation can end in one that is up to 0.1 eV per atom above the lowest, with another gap and another ranking of the magnetic orders. In our tests against measurement, r²SCAN bound trivalent americium too weakly, by about 0.8 eV for each Am atom, and tetravalent by 0.4. So it can make americium divalent where it really isn't.", "The ground state's moments on americium are the spins alone, without the orbital moments that spin–orbit coupling brings. In trivalent americium, the usual kind, the orbital moment cancels the spin, so americium may really have no moment.", "r²SCAN puts the filled 5f levels of americium too high and the empty ones too low, which can close a gap, and then makes its magnetic order unreliable.", "r²SCAN can give a metal moments that are too large, or that the real one lacks, and can choose the wrong order."], "caution": "The crystal's structure or ground state is in some doubt; see the notes after the results.", "structure": {"origin_choice": 2, "cell": {"a": 3.941, "c": 8.849}, "sites": [["Cu", "2a", 0.75, 0.25, 0], ["Am", "2c", 0.25, 0.25, 0.3616], ["O", "2b", 0.75, 0.25, 0.5], ["Se", "2c", 0.25, 0.25, 0.8279]], "relaxed_in": "r²SCAN", "starting_structure": "a guess, made by putting other elements into another crystal's structure, with its cell estimated from like compounds, by learned potentials and a fit to DFT's volumes"}, "values": {"plasma_frequency_eV": 0.86, "rms_fermi_velocity_1e5_m_per_s": 1.02, "resistivity_times_mean_free_path_1e-16_ohm_m2": 75.4, "lowest_plasma_frequency_eV": 0.68, "highest_plasma_frequency_eV": 0.93, "resistivity_times_mean_free_path_along_best_axis_1e-16_ohm_m2": 64.9, "resistivity_times_mean_free_path_along_worst_axis_1e-16_ohm_m2": 111, "spin_polarisation_of_current_percent": 100}, "ground_state": {"method": "r²SCAN", "program": "dft", "energy_above_hull_meV_per_atom": 0, "magnetic_order": "ferromagnetic"}, "notes_on_the_results": {"notes": ["The plasma frequency is 0.93 eV in the ab plane and 0.68 along c, with a root mean square of 0.86.", "The resistivity times λ is 64.9 × 10⁻¹⁶ Ω m² in the ab plane and 111 along c, with a harmonic mean of 75.4.", "The mean plasma frequency is 0.86 eV for the majority spin and 0.01 eV for the minority spin, which add in squares. In these sums the two spins have 0.46 and 0.00 states per eV and atom. With one relaxation time, the current's spin polarisation is 100%, in favour of the majority spin.", "The remaining notes are on the crystal's structure and ground state.", "Spin–orbit coupling takes the ground state's density of states at the Fermi level from 0.45 to 0.64 per eV per atom. So large a change may come from a sharp peak, and is then unreliable."]}, "run_times": {"this_property": ["r²SCAN single point with band energies, 8 runs (8 atoms, 648 k-points, spin-polarised): from 23 s (bands at 147 k-points) to 62 s (bands at 468 k-points) on 16 vCPUs, summing to 6.0 min.", "BoltzTraP2, band interpolation and Boltzmann transport, 4 runs (8 atoms): from 3 s (9 bands, 147 irreducible k-points) to 8 s (10 bands, 936 irreducible k-points) on 4 vCPUs (AMD EPYC), summing to 20 s.", "Together these used 97 vCPU-minutes."]}}